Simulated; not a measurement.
{"formula": "Ag2HgSnTe4", "space_group": "I-42m", "property": "phonon-limited electrical resistivity", "method": {"name": "An attempt at harmonic phonons and their coupling to the electrons by linear response in PBEsol, with spin–orbit coupling, and then at the Boltzmann equation, whose result our own script scales to the converged plasma energy", "program": "dft"}, "notes": ["The second relaxation and the linear response have no dispersion forces.", "The second relaxation has no spin–orbit coupling.", "It's in PBEsol since we don't run r²SCAN's linear response with spin–orbit coupling.", "The remaining notes are on the crystal's structure and ground state.", "r²SCAN+rVV10 puts Cu's and Ag's filled d levels too high, so such a compound's gap is typically 0.6 to 1.1 eV too narrow, and can close."], "caution": "Some of these results are doubtful; see the notes after them.", "structure": {"cell": {"a": 6.433, "c": 12.883}, "sites": [["Ag", "4d", 0, 0.5, 0.25], ["Hg", "2a", 0, 0, 0], ["Sn", "2b", 0, 0, 0.5], ["Te", "8i", 0.2457, 0.2457, 0.3706]], "relaxed_in": "r²SCAN+rVV10", "starting_structure": "a calculated one, made by putting other elements into a structure from the Materials Project or the Crystallography Open Database and relaxing it with the learned potential PET-OMat"}, "values": {"resistivity_300K_microohm_cm": null}, "ground_state": {"method": "r²SCAN+rVV10", "program": "dft", "energy_above_hull_meV_per_atom": 20, "magnetic_order": "none"}, "notes_on_the_results": {"notes": ["No value is given. It is a semimetal or a poor metal, with a plasma energy of 0.9 eV in PBEsol, whose few carriers depend too much on the functional and the mesh.", "The run for the linear response has 3.4 times as many states at the Fermi level as the ground state's, so its coupling could be that of another state. Relaxed again, its volume is 1.4% smaller. The run's numbers follow all the same. They may be far off.", "The DFT code relaxed the crystal again in PBEsol, where its volume is 1.4% smaller. Linear response gave its harmonic phonons and their coupling to the electrons, with spin–orbit coupling, on a mesh that stands for a supercell 13 Å wide. The electrons' smearing of 0.4 eV, with which the phonons were calculated, can hide a weak charge-density wave. For the sums over the Fermi surface, the phonons and their coupling were interpolated onto a much denser mesh.", "By the Boltzmann equation, phonons give a perfect crystal 106 μΩ cm at 300 K, as the inverse of its mean conductivity. It is 102 in the plane of a and b, and 114 along c.", "Carriers, in PBEsol: a plasma energy of 0.94 eV, 0.07 states per eV per atom at the Fermi level, and a root mean square speed of 0.40 × 10⁶ m/s. The plasma energy is a root mean square over directions. It is 0.967 in the plane of a and b, and 0.891 along c.", "Scattering: λ = 0.07, and λ_tr = 0.08 with each collision counted by how much it turns the current. Half of λ_tr comes from phonons under 10.4 meV. The lifetime, by Drude's formula, is 52.0 fs.", "In μΩ cm, the resistivity is 1207 λ_tr over the square of the plasma energy in eV, times 0.98 for how fully 300 K excites the phonons, and times 0.95 for the rest: the current favours the states that scatter least, and the bands change within kT of the Fermi level. With only the temperature and the phonons' excitation changed, as in Ziman's formula, it rises by 0.344% per K at 300 K, and falls to 22.4 μΩ cm at 77 K, where that formula errs high. Half of the resistivity at 77 K comes from phonons under 5.3 meV.", "The mean free path, weighted by the current, is 22.2 nm. A square wire 8 nm wide along a, the best of three directions at right angles, would have 249 μΩ cm, if its walls scatter every electron diffusely. Wires in other directions may differ: in our two tests on cubic metals, they gave up to 7% more in NiAl, and about twice as much in ReO₃.", "By Drude's formula, the resistivity is scaled from the plasma energy on the Fermi surface's mesh to the converged one. The mean free path isn't scaled, and its change with the mesh isn't given. With an eighth of the points on the mesh for the Fermi surface, the resistivity comes out within 1%, and changes by up to 2% along single directions, and the wire's differs by 1%. The full mesh's density of states is within 3% of the converged one. The phonons' own mesh wasn't refined. The phonons were calculated directly at none of the wavevectors that would double the primitive cell, so an instability there could be missed."], "on_the_method": {"known_error": "In our tests on 16 heavy metals it gave 0.6 to 1.3 times the measured resistivities, and typically 0.85 times. Those runs had passed the checks that this one failed."}}, "run_times": {"this_property": ["PBEsol single point, 2 runs (8 atoms): 11 s (32 k-points) and 17 s (392 k-points) on 4 vCPUs (Intel Xeon).", "PBEsol relaxation (8 atoms, 147 k-points, 5 steps): 17 s on 4 vCPUs (Intel Xeon).", "PBEsol+SOC DFPT electron–phonon coupling with its ground state, Boltzmann resistivity and Eliashberg equations (8 atoms, 243 k-points, 9-point q-mesh, 4,608-point fine k- and q-mesh): 8.1 h on 60 vCPUs (Intel Xeon).", "Together these used 488 vCPU-hours."]}}